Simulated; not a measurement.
{"formula": "VO2F", "space_group": "Pnma", "property": "refractive index and optical absorption", "method": {"name": "r²SCAN+rVV10 by independent particles, moved to HSE06's gap, without excitons, local fields, phonons or spin–orbit coupling", "program": "dft", "known_error": "In our tests on 54 crystals with direct gaps over 1.2 eV, it missed the refractive index measured below the gap by 3% on average, while Abbe numbers were about a quarter too high, and absorption near the edge was often only half the measured."}, "notes": ["Local fields would lower the index and the absorption most for light polarised perpendicular to its chains.", "The onsets share the error of HSE06's gap. In our tests on 35 oxides of early transition metals to which it gave over 4 eV, HSE06's gap was always wider than the measured one, mostly an edge of absorption, by 1.0 eV on average.", "Coordinates of k are in the reciprocal axes of the conventional cell.", "The remaining notes are on the crystal's structure and ground state.", "In our tests on thirteen oxides of pentavalent V, the gap in r²SCAN was from 13% narrower than the measured one to 30% wider, and more often wider."], "structure": {"cell": {"a": 12.562, "b": 3.554, "c": 4.208}, "sites": [["V", "4c", 0.0924, 0.25, 0.1109], ["O", "4c", 0.0927, 0.25, 0.484], ["O", "4c", 0.4373, 0.25, 0.5027], ["F", "4c", 0.2253, 0.25, 0.0048]], "relaxed_in": "r²SCAN+rVV10", "starting_structure": "a calculated one from the Materials Project"}, "values": {"refractive_index_at_long_wavelengths": 2.09, "electronic_permittivity": 4.37, "refractive_index_at_589_nm": 2.16, "refractive_index_at_589_nm_by_polarisation": {"along a": 2.01, "along b": 2.18, "along c": 2.28}, "birefringence_at_long_wavelengths": 0.253, "birefringence_at_589_nm": 0.273, "abbe_number": 22, "onset_of_direct_absorption_at_1_per_μm_eV": 4.39, "onset_above_band_gap_eV": 0.3, "onset_of_direct_absorption_at_10_per_μm_eV": 4.63, "direct_absorption_at_589_nm_per_μm": 0, "efficiency_of_an_ideal_solar_cell_0.5_μm_thick_by_direct_absorption_percent": 0.0}, "ground_state": {"method": "r²SCAN+rVV10", "program": "dft", "energy_above_hull_meV_per_atom": 8, "magnetic_order": "none"}, "notes_on_the_results": {"notes": ["Every transition is moved up by 1.35 eV, which makes the least direct gap 4.32 eV, as in HSE06. The band gap in HSE06 is 4.09 eV, and without phonons nothing is absorbed between the two.", "The transition across r²SCAN+rVV10's least direct gap, at a point near k = (0, 0.41, 0.5), is forbidden or nearly so: its Kane energy 2|p|²/m is under 0.01 eV. The first transition at that point whose mean Kane energy is 1 eV or more lies 1.13 eV higher.", "Some polarisation reaches 1 per μm at 4.37 eV, and at 4.48 eV all of them do, a spread of 0.11 eV. By axis, it is first reached at 4.38 eV along a, 4.48 eV along b and 4.37 eV along c.", "Up to 11 eV, the mean ε₂, smoothed by 0.1 eV, has peaks of 3.5 at 4.9 eV, 7.4 at 7.1 eV, 8.1 at 8.8 eV and 5.6 at 9.5 eV.", "The remaining notes are on the crystal's structure and ground state.", "Another structure of this formula, one from the Materials Project in space group Cc, lies 8 meV per atom below the crystal."]}, "run_times": {"this_property": ["HSE06 single point with band energies (16 atoms, 64 k-points, bands at 3 k-points): 21 s on 16 vCPUs (AMD EPYC).", "r²SCAN+rVV10 single point with independent-particle optics (16 atoms, 100 k-points, 50-point k-mesh for the optics, 128 bands, k·p interpolation between the k-points): 50 s on 4 vCPUs (AMD EPYC).", "r²SCAN+rVV10 single point with independent-particle optics (16 atoms, 100 k-points, 1 k-point for the optics, 45 empty bands): 21 s on 4 vCPUs (AMD EPYC).", "Together these used 10 vCPU-minutes."]}}